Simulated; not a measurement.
{"formula": "Ti2Si", "space_group": "Pnma", "property": "magnetic moments under pressure", "method": {"name": "r²SCAN, from cells of slightly less and more volume with the shape and atoms relaxed, at 0 K", "program": "dft", "known_error": "In our tests of r²SCAN on three strongly magnetic metals, the net moment's fall with pressure was within 12% of the measured one in two of them, but three times too small in YFe₂, and in 29 crystals whose d ln m/d ln V was 1 or more, another meta-GGA found no magnetic order in half, and typically differed by a factor of two in the rest."}, "caution": "The crystal's structure or ground state is in some doubt; see the notes after the results.", "structure": {"cell": {"a": 5.326, "b": 4.223, "c": 8.122}, "sites": [["Ti", "4c", 0.0982, 0.25, 0.1901], ["Ti", "4c", 0.1569, 0.25, 0.5331], ["Si", "4c", 0.1913, 0.25, 0.8575]], "relaxed_in": "r²SCAN", "starting_structure": "a calculated one from the Open Quantum Materials Database"}, "values": {"log_moment_slope_with_log_volume": 5.21, "hydrostatic_bulk_modulus_GPa": 140}, "ground_state": {"method": "r²SCAN", "program": "dft", "energy_above_hull_meV_per_atom": 74, "magnetic_order": "antiferromagnetic", "kind_of_order_is_decided_in_this_method": false}, "notes_on_the_results": {"notes": ["With 2% less and more volume (steps of 0.02 in ln V), and the shape and atoms relaxed, in the same magnetic order, the pressure changes by +2.91 and −2.68 GPa, which is a bulk modulus of 140 GPa. Each 1% of volume changes a by 0.47%, b by 0.19% and c by 0.34%.", "The integral of the spin density's size, which is 0.26 μB per atom, changes by −10.45% when squeezed and by +10.39% when stretched, so d ln m/d ln V is 5.21.", "The remaining notes are on the crystal's structure and ground state.", "The crystal lies 74 meV per atom above another structure of this formula, one built by analogy with a form of Hf₂Si, in space group I4/mcm.", "The magnetic order is undecided, since the lowest states are too close to rank with confidence. DFT often gives a metal weak moments that the real one lacks, so this one's may not be real."]}, "run_times": {"this_property": ["r²SCAN relaxation in a fixed cell, 6 runs (12 atoms, 500 k-points, spin-polarised): from 31 s (1 step) to 85 s (5 steps) on 16 vCPUs (AMD EPYC), summing to 6.0 min."]}}